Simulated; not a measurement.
{"formula": "Nb3Ir4Zn", "space_group": "P4/mmm", "property": "optical response and colour of a metal", "method": {"name": "r²SCAN", "program": "dft", "known_error": "In our tests on 21 metals, its reflectance near 633 nm missed the measured one by 4 percentage points in the median, but by 19 to 28 in copper, TiN and AuAl₂, and in an earlier test by 38 in VN."}, "notes": ["The spectrum is that of independent particles, without local fields or spin–orbit coupling. The free electrons' damping isn't calculated, but taken as 0.1 eV. The transitions between bands are smeared by 0.1 eV, and their lifetimes, which would smooth peaks and dips, are left out.", "A reflectance is a flat surface's at normal incidence, and the colour is that of its mirror reflection in daylight. They and ε are means over polarisations. The film is free-standing and has that mean ε, and the sunlight is AM1.5G. The sphere is far smaller than the wavelength, and a value for a range is a mean over photon energy.", "The lowest plasmon is taken as the first energy at which ε₁ rises through zero with an ε₂ under 2, or under 5 if that zero is sharp. The strongest peak of energy loss can lie far higher. Over 8 eV ε₁ often grazes zero, so the plasmon can be many eV wide, and another zero could have counted. Its energy hasn't been tested against measurement."], "structure": {"cell": {"a": 2.89, "c": 14.673}, "sites": [["Nb", "1a", 0, 0, 0], ["Nb", "2g", 0, 0, 0.2616], ["Ir", "2h", 0.5, 0.5, 0.1298], ["Ir", "2h", 0.5, 0.5, 0.3861], ["Zn", "1b", 0, 0, 0.5]], "relaxed_in": "r²SCAN", "starting_structure": "a calculated one from the Alexandria database"}, "values": {"unscreened_plasma_energy_of_free_electrons_eV": 6.88, "least_unscreened_plasma_energy_over_polarisations_eV": 6.23, "polarisation_of_plasmon_and_onset": "across c", "lowest_plasmon_eV": 13.21, "interband_onset_eV": null, "reflectance_percent": {"450 nm": 58, "550 nm": 57, "633 nm": 54, "650 nm": 53}, "permittivity_at_633_nm": {"ε1": 11, "ε2": 26}, "interband_ε2": {"0.5 eV": 47, "0.75 eV": 29, "1 eV": 16, "1.25 eV": 11, "1.5 eV": 12, "2 eV": 27, "3 eV": 22, "5 eV": 13}, "colour_CIELAB": {"L*": 80, "a*": -2, "b*": -1, "C*": 2}, "sunlight_absorbed_by_an_opaque_piece_percent": 37, "daylight_through_a_10_nm_film_percent": 15, "width_of_hyperbolic_range_eV": 0.0, "absorption_of_a_small_sphere_in_water_um2_per_um3": {"400 to 700 nm": 9.4, "700 to 1350 nm": 6.4}, "mean_interband_ε2_from_800_to_2500_nm": 21}, "ground_state": {"method": "r²SCAN", "program": "dft", "energy_above_hull_meV_per_atom": 59, "magnetic_order": "none"}, "notes_on_the_results": {"notes": ["The free electrons' plasma energy is 6.88 eV (7.2 across c and 6.2 along c). The plasmon is given for light polarised across c, where the crystal conducts best. That polarisation's ε₁ first rises through zero at 1.48 eV, but with an ε₂ of 11 that is too damped to count as a plasmon. The lowest zero that is sharp, or has little loss, is the plasmon at 13.21 eV.", "Up to 8 eV, the mean ε₂ of the transitions between bands has a local peak of 29 at 2.3 eV. For light polarised across c, the ε₂ of the transitions between bands is already over 1 at 0.3 eV, the lowest energy that is looked at, so no onset is given. A clear window, in which it stays under 1 just above the plasmon, is looked for only where the plasmon lies under 5 eV.", "Between 0.5 and 5 eV, a small sphere of it in water absorbs with its most prominent peak at 1.43 eV, where its cross-section for each volume is 12 μm² per μm³ and ε is −3.0 + 11i for the polarisation that absorbs most. By 5 eV that cross-section has risen further, to 41. The sphere's plasmon needs ε₁ near −3.5 and a small ε₂.", "From 3.58 eV to 4.40 eV, ε₁ is negative for one polarisation and positive for another, and that is the widest of several such stretches. But to count as hyperbolic it has to be larger in size than ε₂ in both, and no such range is 0.05 eV wide. Within that stretch it comes nearest at 3.80 eV, where ε is −4.2 + 17i across c and 1.7 + 16i along c."]}, "run_times": {"this_property": ["r²SCAN single point with independent-particle optics (8 atoms, 484 k-points, 242-point k-mesh for the optics, 136 bands, k·p interpolation between the k-points): 98 s on 4 vCPUs (AMD EPYC)."]}}